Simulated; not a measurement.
{"formula": "BaY2Te4", "space_group": "Cmcm", "property": "electric field gradients and quadrupole couplings", "method": {"name": "r²SCAN+rVV10", "program": "dft", "known_error": "In our tests on 74 crystals, 83 quadrupole couplings of various elements lay typically 10% from the measured ones, and within 25% four times in five, though small ones can be far off."}, "notes": ["The gradients are for atoms at rest. Vzz is the tensor's principal value of largest size. A coupling is the size of eQVzz/h, for the isotope's tabulated quadrupole moment Q (Stone, IAEA, INDC(NDS)-0833, 2021). A site's number counts its element's sites in the structure's order.", "Spin–orbit coupling is left out, which can move the gradients at and beside Te. In our tests it moved some heavy elements' by next to nothing, and Bi's in Bi₂Se₃ by over half.", "The remaining notes are on the crystal's structure and ground state.", "Without spin–orbit coupling, a narrow gap in r²SCAN+rVV10 of a compound of Sb, Te, Hg or Tl can be too wide as well as too narrow.", "With spin–orbit coupling a gap in r²SCAN+rVV10 is usually too narrow, so it needn't be nearer the real one than the gap without."], "caution": "Some of these results are doubtful; see the notes after them.", "values": {"sites": {"Ba": {"Vzz_1e21_V_per_m2": 7.21, "asymmetry": 0.2, "Vzz_axis": "along c", "isotope": "137Ba", "quadrupole_coupling_size_MHz": 41.2, "highest_NQR_line_MHz": 20.7}, "Y": {"Vzz_1e21_V_per_m2": -4.48, "asymmetry": 0.24}, "Te1": {"Vzz_1e21_V_per_m2": 7.44, "asymmetry": 0.92}, "Te2": {"Vzz_1e21_V_per_m2": -6.72, "asymmetry": 0.04}, "Te3": {"Vzz_1e21_V_per_m2": -5.6, "asymmetry": 0.14}}}, "structure": {"cell": {"a": 4.476, "b": 14.545, "c": 15.217}, "sites": [["Ba", "4c", 0, 0.1104, 0.25], ["Y", "8f", 0, 0.3651, 0.0657], ["Te", "4a", 0, 0, 0], ["Te", "4c", 0, 0.4349, 0.25], ["Te", "8f", 0, 0.2694, 0.6141]], "relaxed_in": "r²SCAN+rVV10", "starting_structure": "a calculated one from the Alexandria database"}, "ground_state": {"method": "r²SCAN+rVV10", "program": "dft", "energy_above_hull_meV_per_atom": 28, "magnetic_order": "none"}, "notes_on_the_results": {"notes": ["Where the asymmetry is near 1, Vzz's sign and axis say little.", "The remaining notes are on the crystal's structure and ground state.", "The crystal lies 28 meV per atom above another structure of this formula, a measured one (COD 1521658) in space group Pnma."]}, "run_times": {"this_property": ["r²SCAN+rVV10 single point with electric field gradients (14 atoms, 80 k-points): 39 s on 4 vCPUs (AMD EPYC)."]}}